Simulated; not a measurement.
{"title": "The residual resistivity of CoSi (B20) with Ge on sites of Si, 12.0 for each 100 of all its sites, which is 24% of its Si sites: a null result", "composition, at.%": {"Co": 50.0, "Si": 38.0, "Ge": 12.0}, "the perfect crystal": "CoSi (B20), P2_13 (198)", "series": ["The residual resistivity of CoSi (B20) with Ge on sites of Si", "The residual resistivity of CoSi (B20) with defects, about 12 for each 100 of all the crystal's sites", "The residual resistivity of silicides with Ge on sites of Si, about 12 for each 100 of all the crystal's sites"], "method": "The Kubo–Greenwood formula, summed by our own script on the levels and velocities of plane-wave PAW DFT in VASP 6.6.1, in r²SCAN, PBEsol and LDA, all on structures that PBEsol relaxed at 400 eV on 2×2×2 k-points. Each method has one self-consistent run on each cell, on 8 other inequivalent k-points, at 400 eV, with a Gaussian smearing of 0.1 eV and the PBE PAW datasets Si, Co and Ge. These cells have no spin, since PBEsol, begun with parallel moments, had kept none over 0.15 μB by the end of its relaxation, though its iterations can lose weak ones. A periodic cell conducts perfectly by itself, so each one's conductivity, as a mean over directions, was summed with an added scattering rate η of 0.1 to 0.5 eV (a Lorentzian's half width), and fitted to 1/(ρ + aη) + cη. The result is the cells' mean ρ, and the extrapolation is our own. The atoms are at rest, so it leaves out phonons, as well as grain boundaries, surfaces, spin–orbit coupling and localisation beyond the cell.", "structures found by": "Three supercells of different shapes each had 96 Co and 96 Si sites. In each, 23 random Si atoms were replaced by Ge. Each cell was shaken and relaxed on the learned potential PET-MAD, and PBEsol then relaxed its atoms and its cell. The disorder is frozen in, and wasn't annealed. We didn't calculate whether the crystal would hold so much, or would hold it in this form, so a real film may instead have other defects, clusters or a second phase.", "our tests": "We compared about 680 of our results with about 3 defects for each 100 sites, in PBEsol, with the dilute limit by another method and program, which they needn't match exactly. In hosts with ample carriers, about 530 defects with no spin gave a median of 0.99 times that limit, with four fifths between 0.78 and 1.22 times, and all between 0.3 and 2.5. Another 70 weak scatterers, whose limit is under 5 µΩ·cm, gave 0.8 to 2.3 times, and 34 that were run with spin 0.2 to 1.9. In semimetals and other hosts with few carriers, 46 gave 0.1 to 3.3 times. That leaves out the cases that we call unresolved and ten whose guests lay in another place, and no larger amount was compared. The functionals share these errors, so their spread is no bound on them.", "lab check": "This method narrowly passed its lab check on crystals. r²SCAN (or PBEsol, for three with moments) was off by a factor of 1.32 on average, where our limit for passing is 1.35, against the measured residual resistivities of 21 crystals with 2 to 26% of vacancies or solutes. It gave 0.6 to 1.3 times the measured value, but 3.5 times for one nitride whose perfect crystal is unstable. It put in the right order all ten pairs that differ only in amount, and whose measured values differ by over 20%. None had interstitials or exchanged atoms, and none was of NiAl, TiN, Ru, Mo, Rh or Ir.", "results": {"r²SCAN": {"the residual resistivity, in µΩ·cm": null, "what the fit gave, which isn't to be taken as the resistivity, µΩ·cm": 350, "the same for the perfect crystal, which should give zero, µΩ·cm": 372.5, "states at the Fermi level, per eV and atom": 0.18, "the perfect crystal's states there": 0.15}, "PBEsol": {"the residual resistivity, in µΩ·cm": null, "what the fit gave, which isn't to be taken as the resistivity, µΩ·cm": 308, "the same for the perfect crystal, which should give zero, µΩ·cm": 312.2, "states at the Fermi level, per eV and atom": 0.19, "the perfect crystal's states there": 0.16}, "LDA": {"the residual resistivity, in µΩ·cm": null, "what the fit gave, which isn't to be taken as the resistivity, µΩ·cm": 291, "the same for the perfect crystal, which should give zero, µΩ·cm": 290.7, "states at the Fermi level, per eV and atom": 0.19, "the perfect crystal's states there": 0.17}}, "the relaxed cells, in PBEsol": {"density, g/cm³": 7.45, "the perfect crystal's density, g/cm³": 6.85, "swelling over the perfect crystal with as many sites, % by volume (unsure by 0.5 points or more)": 3.2, "the largest principal strain of any cell against the perfect crystal, at equal volumes, % (unsure by up to 2 points)": 0.1, "rms move of the atoms from their sites, Å": 0.04, "shortest and typical distance from an atom of the first element to the nearest of the second, Å": {"Ge–Ge": [2.75, 2.77], "Ge–Si": [2.72, 2.74], "Ge–Co": [2.31, 2.34], "Si–Si": [2.69, 2.71], "Si–Co": [2.25, 2.3], "Co–Co": [2.64, 2.68]}}, "the first cell": {"vectors, Å": [[0.002, -8.854, -8.855], [0.001, -8.873, 8.874], [-13.294, 0.002, 0.001]], "atoms, Å": [["Si", -5.14, -9.55, 3.75], ["Si", -5.96, -12.61, 1.49], ["Si", -8.17, -11.77, 2.93], ["Si", -8.18, -7.35, -1.51], ["Si", -7.35, -5.94, -3.73], ["Si", -5.16, -5.13, 3.77], ["Si", -5.95, -8.17, 1.53], ["Si", -8.19, -7.34, 2.95], ["Si", -5.14, -14.0, -0.7], ["Si", -5.95, -8.16, 5.97], ["Si", -8.17, -7.34, 7.34], ["Si", -7.35, -5.95, 5.13], ["Si", -5.13, -9.56, 8.17], ["Si", -5.96, -3.72, -2.91], ["Si", -8.18, -2.9, -1.51], ["Si", -5.13, -9.58, -5.12], ["Si", -5.97, -3.7, 1.53], ["Si", -8.16, -11.75, -5.93], ["Si", -7.34, -1.51, 0.69], ["Si", -5.12, -9.58, -0.69], ["Si", -5.96, -12.61, -2.9], ["Si", -8.17, -11.79, -1.53], ["Si", -7.36, -10.41, -3.73], ["Si", -5.96, -8.18, -7.37], ["Si", -7.34, -14.81, 0.68], ["Si", -0.7, -9.54, 3.75], ["Si", -2.92, -10.35, 0.68], ["Si", -0.69, -5.13, -0.68], ["Si", -3.73, -7.35, -1.5], ["Si", -2.89, -5.95, -3.71], ["Si", -0.69, -5.15, 3.76], ["Si", -1.51, -8.18, 1.53], ["Si", -2.92, -5.95, 0.71], ["Si", -1.53, -8.18, 5.95], ["Si", -3.75, -7.35, 7.34], ["Si", -2.91, -5.96, 5.15], ["Si", -0.7, -0.71, -0.68], ["Si", -3.74, -2.89, -1.5], ["Si", -2.91, -10.36, 5.16], ["Si", -0.68, -9.57, -5.13], ["Si", -2.92, -1.49, 0.67], ["Si", -0.7, -9.58, -0.66], ["Si", -1.53, -12.6, -2.91], ["Si", -3.75, -11.79, -1.51], ["Si", -2.91, -10.41, -3.7], ["Si", -0.67, -5.15, -5.1], ["Si", -1.51, -8.18, -7.35], ["Si", -2.95, -14.83, 0.69], ["Si", -9.57, -9.53, 3.76], ["Si", -11.77, -10.35, 0.69], ["Si", -9.56, -5.11, -0.71], ["Si", -11.76, -5.92, -3.74], ["Si", -9.57, -5.14, 3.77], ["Si", -10.39, -8.16, 1.55], ["Si", -12.6, -7.34, 2.93], ["Si", -11.78, -5.95, 0.73], ["Si", -9.53, -13.99, -0.72], ["Si", -10.37, -8.18, 5.96], ["Si", -11.77, -5.94, 5.12], ["Si", -9.55, -9.56, 8.18], ["Si", -10.37, -3.72, -2.9], ["Si", -12.58, -2.89, -1.51], ["Si", -11.75, -10.37, 5.16], ["Si", -9.55, -9.58, -5.12], ["Si", -12.59, -11.75, -5.91], ["Si", -11.77, -1.51, 0.69], ["Si", -9.57, -9.56, -0.68], ["Si", -10.38, -12.59, -2.91], ["Si", -12.58, -11.76, -1.52], ["Si", -11.79, -10.4, -3.72], ["Si", -9.56, -5.12, -5.12], ["Si", -10.38, -8.18, -7.35], ["Si", -12.6, -7.36, -5.93], ["Co", -8.2, -12.68, 0.61], ["Co", -7.29, -9.46, 2.87], ["Co", -5.06, -10.43, 1.58], ["Co", -6.03, -11.7, 3.79], ["Co", -8.22, -8.26, -3.78], ["Co", -7.31, -5.05, -1.62], ["Co", -5.04, -6.02, -2.86], ["Co", -6.02, -7.34, -0.62], ["Co", -8.27, -8.22, 0.65], ["Co", -7.3, -5.04, 2.9], ["Co", -5.07, -5.99, 1.62], ["Co", -6.04, -7.29, 3.82], ["Co", -8.24, -8.19, 5.09], ["Co", -7.28, -13.94, -1.58], ["Co", -5.08, -6.02, 6.01], ["Co", -6.01, -16.15, -0.64], ["Co", -8.23, -3.81, -3.79], ["Co", -7.28, -9.49, 7.32], ["Co", -5.05, -10.44, 6.03], ["Co", -6.03, -2.82, -0.65], ["Co", -8.21, -3.75, 0.63], ["Co", -7.26, -9.53, -6.0], ["Co", -5.08, -1.56, 1.55], ["Co", -6.03, -11.72, -5.04], ["Co", -8.23, -12.66, -3.79], ["Co", -7.31, -9.52, -1.58], ["Co", -5.06, -10.48, -2.85], ["Co", -6.0, -11.74, -0.67], ["Co", -8.21, -17.1, 0.62], ["Co", -7.32, -13.9, 2.83], ["Co", -5.1, -14.88, 1.53], ["Co", -6.02, -7.3, -5.08], ["Co", -3.82, -12.68, 0.61], ["Co", -2.83, -9.5, 2.86], ["Co", -0.64, -10.39, 1.57], ["Co", -1.57, -11.67, 3.84], ["Co", -3.78, -8.26, -3.79], ["Co", -2.83, -5.09, -1.55], ["Co", -0.61, -5.99, -2.85], ["Co", -1.61, -7.28, -0.58], ["Co", -3.81, -8.23, 0.63], ["Co", -2.84, -5.1, 2.89], ["Co", -0.63, -6.04, 1.59], ["Co", -1.55, -7.3, 3.82], ["Co", -3.8, -8.25, 5.11], ["Co", -2.9, -13.94, -1.58], ["Co", -0.65, -6.02, 5.97], ["Co", -1.62, -16.18, -0.61], ["Co", -3.8, -3.79, -3.74], ["Co", -2.85, -9.5, 7.3], ["Co", -0.61, -10.39, 6.03], ["Co", -1.58, -2.82, -0.63], ["Co", -3.81, -3.77, 0.63], ["Co", -2.82, -9.52, -6.01], ["Co", -0.61, -10.42, -7.27], ["Co", -1.54, -11.7, -5.01], ["Co", -3.8, -12.68, -3.75], ["Co", -2.88, -9.52, -1.55], ["Co", -0.63, -10.46, -2.83], ["Co", -1.61, -11.68, -0.66], ["Co", -3.8, -17.1, 0.62], ["Co", -2.81, -13.96, 2.88], ["Co", -0.66, -14.92, 1.62], ["Co", -1.55, -7.28, -5.07], ["Co", -12.64, -12.61, 0.6], ["Co", -11.7, -9.47, 2.87], ["Co", -9.52, -10.4, 1.62], ["Co", -10.4, -11.69, 3.86], ["Co", -12.65, -8.25, -3.83], ["Co", -11.7, -5.04, -1.57], ["Co", -9.49, -5.98, -2.85], ["Co", -10.41, -7.25, -0.58], ["Co", -12.65, -8.23, 0.68], ["Co", -11.74, -5.08, 2.89], ["Co", -9.53, -6.02, 1.63], ["Co", -10.45, -7.29, 3.82], ["Co", -12.64, -8.24, 5.05], ["Co", -11.67, -13.9, -1.61], ["Co", -9.5, -6.02, 6.0], ["Co", -10.38, -16.16, -0.63], ["Co", -12.61, -3.78, -3.76], ["Co", -11.69, -9.53, 7.31], ["Co", -9.52, -10.43, 6.04], ["Co", -10.43, -2.83, -0.66], ["Co", -12.64, -3.79, 0.61], ["Co", -11.7, -9.51, -6.0], ["Co", -9.48, -10.4, -7.28], ["Co", -10.44, -11.71, -5.03], ["Co", -12.66, -12.65, -3.77], ["Co", -11.72, -9.54, -1.55], ["Co", -9.49, -10.47, -2.84], ["Co", -10.42, -11.7, -0.66], ["Co", -12.66, -8.25, -8.2], ["Co", -11.72, -13.96, 2.92], ["Co", -9.47, -14.89, 1.57], ["Co", -10.47, -7.27, -5.09], ["Ge", -7.35, -10.38, 0.71], ["Ge", -5.14, -5.13, -0.7], ["Ge", -5.95, -8.18, -2.9], ["Ge", -7.37, -5.95, 0.72], ["Ge", -7.35, -10.37, 5.15], ["Ge", -5.15, -14.0, 3.74], ["Ge", -8.17, -7.35, -5.95], ["Ge", -1.52, -12.59, 1.52], ["Ge", -3.74, -11.77, 2.94], ["Ge", -1.52, -8.18, -2.9], ["Ge", -3.74, -7.35, 2.94], ["Ge", -0.72, -13.98, -0.71], ["Ge", -1.5, -3.71, -2.89], ["Ge", -1.5, -3.74, 1.53], ["Ge", -3.74, -11.77, -5.92], ["Ge", -3.73, -7.36, -5.96], ["Ge", -10.36, -12.59, 1.53], ["Ge", -12.58, -11.75, 2.95], ["Ge", -10.37, -8.17, -2.91], ["Ge", -12.59, -7.33, -1.48], ["Ge", -12.59, -7.37, 7.33], ["Ge", -10.38, -3.73, 1.53], ["Ge", -11.76, -14.82, 0.73]]}, "notes_on_the_results": {"doubts": ["This method couldn't resolve the resistivity, so none is given. The perfect crystal should give zero, but on average over the functionals it gives over half as much as these cells, as the fit can take low transitions between a crystal's own bands for scattering."]}, "run_times": ["relaxations with the learned potential PET-MAD, and not DFT, 4 runs (192 atoms): 28 to 34 s each on 4 vCPUs (AMD EPYC).", "PBEsol test for moments, in VASP, 4 runs (192 atoms): 865 to 1,513 s each on 32 vCPUs (AMD EPYC).", "PBEsol relaxation, in VASP, 4 runs (192 atoms): 716 to 1,680 s each on 32 vCPUs (AMD EPYC, Intel Xeon).", "r²SCAN single point with optical matrix elements, in VASP, 6 runs (192 atoms): 1,811 to 3,063 s each on 32 vCPUs (AMD EPYC).", "PBEsol single point with optical matrix elements, in VASP, 6 runs (192 atoms): 1,399 to 1,956 s each on 32 vCPUs (AMD EPYC, Intel Xeon).", "LDA single point with optical matrix elements, in VASP, 6 runs (192 atoms): 865 to 2,038 s each on 32 vCPUs (AMD EPYC, Intel Xeon)."]}